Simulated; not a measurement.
{"formula": "AgBiO3", "space_group": "R-3", "property": "relaxed structure and formation energy", "method": {"name": "r²SCAN", "program": "dft", "known_error": "On oxides and halides in our tests, it missed measured formation enthalpies by 0.07 eV per atom and volumes by 1% on average. Its competing phases and elements may have used one too. Put on one zero, their energies agreed within 0.13 meV per atom in nine of ten, but about one magnetic run in fifty ended in another state."}, "notes": ["A learned potential took the relaxation's first steps, and DFT finished it. No distortion of lower symmetry was looked for, except any that an order of spins or orbitals brings, so the crystal may be unstable against one.", "The values with spin–orbit coupling rest on a further run, with no atom moved. All the others leave it out. In our tests on four compounds of Pb, formation energies lay 0.12 eV per atom below measured enthalpies on average without the coupling, and 0.03 below with it.", "The hull is built from a list of measured and predicted phases of these elements, in the same method. Most of those were relaxed by a learned potential and then loosely by DFT, which in a few left the potential's cell as it was.", "In our tests the cohesive energies of 22 transition metals missed by 0.4 eV per atom on average, and a compound carries its elements' errors in proportion.", "Without spin–orbit coupling, which lowers free atoms of Tl, Pb, Bi and Po, the cohesive energy is too high.", "The formation energy is relative to fcc Ag, rhombohedral Bi and O₂ molecules.", "r²SCAN puts Cu's and Ag's filled d levels too high, so such a compound's gap is typically 0.8 to 1.5 eV too narrow, and can close."], "values": {"formation_energy_eV_per_atom": -0.661, "energy_above_hull_meV_per_atom": 61, "cohesive_energy_eV_per_atom": 3.4, "band_gap_eV": 0.0, "states_at_fermi_level_per_eV_per_atom": null, "unenhanced_sommerfeld_coefficient_mJ_per_K2_per_mol_of_atoms": null, "density_g_per_cm3": 8.23, "volume_Å3_per_atom": 14.73, "magnetic_order": "none", "formation_energy_with_spin_orbit_eV_per_atom": -0.569, "band_gap_with_spin_orbit_eV": 0.0, "states_at_fermi_level_with_spin_orbit_per_eV_per_atom": null, "dimensions_of_bonding": 3, "is_polar": false, "nearest_neighbours_Å": {"Bi–O": 2.12, "Ag–O": 2.33}, "neighbours": {"Ag": "6 O (3 at 2.33 and 3 at 2.63 Å) [AgO₆ octahedron, uneven bonds, angles 69 to 106°]", "Bi": "6 O (3 at 2.12 and 3 at 2.17 Å) [BiO₆ octahedron, angles 80 to 98°]", "O": "2 Bi at 2.12 and 2.17 Å and 2 Ag at 2.33 and 2.63 Å"}, "shortest_distances_of_other_pairs_Å": {"Bi–Bi": 3.29, "Ag–Bi": 3.33, "Ag–Ag": 3.46}, "lowest_mixture_of_other_formulas": [{"formula": "BiO2", "space_group": "C2/c", "share_of_atoms": 0.6, "formation_energy_eV_per_atom": -1.1, "structure_is_from": "the Materials Project"}, {"formula": "AgO", "space_group": "P2_1/c", "share_of_atoms": 0.4, "formation_energy_eV_per_atom": -0.156, "structure_is_from": "the Materials Project"}], "energy_above_that_mixture_meV_per_atom": 61}, "measured": ["Measured at an unlisted temperature: a = 5.641 Å and c = 16.118 Å (Special Publication - Royal Society of Chemistry 239, 212, 1999; COD 1509237). The relaxed volume is 0.5% smaller. In the measured cell, the relaxed fractional coordinates put every atom within 0.05 Å of its measured place.", "The measured optical gap is 0.75 eV, taken as an indirect gap, at an unstated temperature, by diffuse reflectance, on nanoparticles, taken here to be of the form with space group R-3 (Boruah et al., AIChE Annual Meeting, 2019).", "Measured: band gap 0.87 eV (powder, UV-vis spectra).", "Measured: density 8.18 g/cm³ (ilmenite-type, 296 K, from unit cell, neutron powder diffraction).", "Measured: optical gap 0.8 eV (diffuse reflectance).", "Measured: volume 14.81 Å³/atom (diffraction)."], "structure": {"cell": {"a": 5.682, "c": 15.803}, "sites": [["Ag", "6c", 0, 0, 0.1319], ["Bi", "6c", 0, 0, 0.3425], ["O", "18f", 0.015, 0.3862, 0.925]], "relaxed_in": "r²SCAN", "before_relaxation": {"source": "a measured one from the Crystallography Open Database", "space_group": "R-3", "cell": {"a": 5.641, "c": 16.118}, "sites": [["Ag", "6c", 0, 0, 0.1312], ["Bi", "6c", 0, 0, 0.3404], ["O", "18f", 0.0143, 0.3897, 0.9272]]}}, "notes_on_the_results": {"notes": ["Through its 6 O, Ag shares a face with 1 Bi, edges with 3 Ag, and corners with 9 Bi. Through its 6 O, Bi shares a face with 1 Ag, edges with 3 Bi, and corners with 9 Ag.", "Another structure of this formula, one from the Materials Project in space group Cmmm, lies 2 meV per atom above the crystal, which counts as a tie, and has nearly the same volume.", "The relaxed crystal is itself among the listed phases, one from the Materials Project, and the Materials Project or the COD lists a sample in its space group.", "No lower state came from starting with parallel or opposed spins.", "It has no gap, as the valence and conduction bands overlap, by at least 0.07 eV.", "With spin–orbit coupling it has no gap, as the valence and conduction bands overlap by at least 0.05 eV. Without it there is none, as they overlap by at least 0.07 eV. The two overlaps come from different k-points, so a change in them needn't all be the coupling's.", "No value is given for the states at the Fermi level or the Sommerfeld coefficient, since the states vary too steeply with energy there for an average to describe them."]}, "run_times": {"relaxation_and_ground_state": ["r²SCAN single point, 6 runs (10 atoms): from 6 s (5×5×5 k-mesh, light settings) to 10 s (5×5×5 k-mesh, spin-polarised, light settings) on 4 vCPUs (AMD EPYC), summing to 48 s.", "r²SCAN single point, 5 runs: from 6 s to 9 s (both of those: 20 atoms, 64 k-points, spin-polarised, light settings) on 16 vCPUs (AMD EPYC), summing to 35 s.", "r²SCAN relaxation (10 atoms, 320 k-points, 6 steps): 11 s on 16 vCPUs (AMD EPYC).", "r²SCAN single point with band energies, 2 runs (10 atoms, 7×7×7 k-mesh): 11 s (bands at 294 k-points) and 14 s (bands at 981 k-points) on 16 vCPUs (AMD EPYC).", "r²SCAN single point with band energies (10 atoms, 7×7×7 k-mesh, bands at 25 k-points): 11 s on 4 vCPUs (AMD EPYC).", "r²SCAN single point with density of states (10 atoms, 5×5×5 k-mesh, 10×10×10 k-mesh for the density of states): 8 s on 16 vCPUs (AMD EPYC).", "r²SCAN+SOC single point with density of states (10 atoms, 5×5×5 k-mesh, 10×10×10 k-mesh for the density of states): 20 s on 16 vCPUs (AMD EPYC).", "r²SCAN+SOC single point with band energies (10 atoms, 5×5×5 k-mesh, bands at 11 k-points): 8 s on 16 vCPUs (AMD EPYC).", "Together these used 32 vCPU-minutes."]}}